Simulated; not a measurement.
{"formula": "YbAlO3", "space_group": "Pnma", "property": "phonon spectrum", "method": {"name": "harmonic phonons by finite displacements in r²SCAN", "program": "The DFT code for the forces and phonopy 4.13 for the interpolation, with our own scripts for the force constants and sums", "known_error": "Our tests against measurement had no spectrum whose electrons changed their state."}, "notes": ["Wavevectors q are in the reciprocal axes of the conventional cell.", "The values leave out spin–orbit coupling.", "The remaining notes are on the crystal's structure and ground state.", "r²SCAN binds trivalent Yb too weakly, by about 0.6 eV for each Yb atom beyond its usual error, and divalent YbCl₂ by 0.4, in our tests against measurement. It also puts Yb's filled 4f levels too high, which narrows the gap of a compound of divalent Yb or closes it.", "Beside the open 4f shell of trivalent Ce, Eu or Yb, the gap in r²SCAN usually opens at the 4f levels, and was 4 to 8 times too narrow in our tests on five oxides.", "With spin–orbit coupling a gap in r²SCAN is usually too narrow, so it needn't be nearer the real one than the gap without.", "r²SCAN can choose the wrong magnetic order, or give one to a crystal that really has none."], "caution": "Some of these results are doubtful; see the notes after them.", "structure": {"cell": {"a": 5.31, "b": 7.311, "c": 5.131}, "sites": [["Yb", "4c", 0.0567, 0.25, 0.4901], ["Al", "4a", 0, 0, 0], ["O", "4c", 0.474, 0.25, 0.5894], ["O", "8d", 0.1991, 0.5457, 0.6988]], "relaxed_in": "r²SCAN", "starting_structure": "a calculated one from the Materials Project"}, "values": {"has_imaginary_modes": null, "highest_frequency_cm-1": null, "mean_frequency_cm-1": null, "zero_point_energy_meV_per_atom": null, "vibrational_entropy_J_per_K_mol_atoms": null, "isochoric_heat_capacity_J_per_K_mol_atoms": null}, "ground_state": {"method": "r²SCAN", "program": "dft", "energy_above_hull_meV_per_atom": 23, "magnetic_order": "ferromagnetic", "kind_of_order_is_decided_in_this_method": false}, "notes_on_the_results": {"notes": ["The spectrum isn't settled, since shifts of the atoms by about 0.003 Å changed the energy or the moments by more than harmonic forces allow.", "So the following numbers, which the forces give all the same, don't count as values. They may be far off, and show neither that the crystal is stable nor that it would distort. They were found by frozen waves at 8 distinct wavevectors, interpolated by phonopy from a superlattice that is at least 10 Å across. The lowest mode is 328i cm⁻¹ at q = (0, 1/2, 1/2).", "At Γ the optical modes are at 298i, 168i, 86, 99, 129, 132, 136, 143, 166, 166, 194, 194, 226, 226, 264, 275, 314, 342, 347, 362, 375, 384, 387, 391, 397, 401, 407, 414, 426, 449, 451, 455, 460, 460, 473, 474, 475, 480, 496, 516, 519, 532, 540, 562, 568, 573, 607, 617, 619, 619, 644, 652, 665, 670, 675, 677 and 735 cm⁻¹. That is without the field of a longitudinal wave, with which the highest is 778 cm⁻¹. The whole spectrum's top is 781 cm⁻¹.", "On the zone's boundary, where a wave doubles the cell, the lowest mode at each point is 328i cm⁻¹ at q = (0, 1/2, 1/2), 326i cm⁻¹ at q = (1/2, 0, 0), 281i cm⁻¹ at q = (0, 0, 1/2), 160i cm⁻¹ at q = (1/2, 1/2, 0), 114i cm⁻¹ at q = (1/2, 1/2, 1/2), 95i cm⁻¹ at q = (1/2, 0, 1/2) and 46i cm⁻¹ at q = (0, 1/2, 0).", "With every imaginary mode, which is 5.3% of all, taken as a real one of the same size, the sums over the zone give a mean frequency of 395 cm⁻¹, a zero-point energy of 73.4 meV per atom, and at 298 K an entropy of 17.3 and a heat capacity of 18.1 J/(K·mol of atoms).", "The remaining notes are on the crystal's structure and ground state.", "Learned potentials relaxed some other structures of this formula and put them higher, and DFT didn't calculate them, so one may still be lower.", "The magnetic order is undecided, since the lowest states are too close to rank with confidence.", "The gap depends on the order: in r²SCAN and on the same k-points, another state, with opposed spins and no net moment, has a gap that is 0.05 eV wider."]}, "run_times": {"this_property": ["r²SCAN single point, 15 runs (spin-polarised): from 80 s (20 atoms, 256 k-points) to 29 min (40 atoms, 128 k-points) on 16 vCPUs, summing to 3.9 h.", "r²SCAN single point, 66 runs (spin-polarised): from 4.2 min (20 atoms, 256 k-points) to 82 min (40 atoms, 128 k-points) on 32 vCPUs, summing to 34 h.", "r²SCAN single point, with its SCF unconverged, 90 runs (spin-polarised): from 5.7 min (20 atoms, 256 k-points) to 46 min (40 atoms, 128 k-points) on 16 vCPUs, summing to 33 h.", "PBEsol+U single point, 5 runs (20 atoms, spin-polarised): from 8 s (24 k-points, light settings) to 65 s (200 k-points) on 4 vCPUs (AMD EPYC), summing to 2.2 min.", "PBEsol+U search for the lowest filling of the orbitals, 2 runs (20 atoms, 18 k-points, spin-polarised, light settings): 19 s to 3.6 min each on 4 vCPUs (AMD EPYC).", "PBEsol+U relaxation (20 atoms, 54 k-points, spin-polarised, 7 steps): 57 s on 16 vCPUs (AMD EPYC).", "PBEsol+U single point with band energies, 2 runs (20 atoms, 200 k-points, spin-polarised): 20 s (bands at 24 k-points) and 22 s (bands at 81 k-points) on 16 vCPUs (AMD EPYC).", "PBEsol+U DFPT permittivity and Born charges with their ground state (20 atoms, 72 k-points, 288-point k-mesh for the field's response in a reduced basis, spin-polarised): 3.7 min on 16 vCPUs (AMD EPYC).", "phonopy, phonon spectrum and thermal properties from given force constants (20 atoms): 6 s on 4 vCPUs (AMD EPYC).", "Together these used 1677 vCPU-hours."]}}